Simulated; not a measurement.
{"formula": "Hf4NiGe", "space_group": "I422", "property": "orbital make-up of the electronic states", "method": {"name": "r²SCAN, with Löwdin's projections of the states", "program": "our DFT code", "known_error": "In our tests on 61 crystals, our DFT code and VASP agreed within 0.05 eV on a centre and 1 point on a share nine times in ten, but another choice of orbitals often changes a share by 10 to 60% of itself, and typically moves a centre by 0.1 eV, or by 0.3 for an early metal's d and 0.7 for a metal's p."}, "notes": ["Our DFT code projects the states on free atoms' orbitals, made orthogonal by Löwdin's method, and our own script averages over energy, so counts and shares are approximate.", "A shell's centre is the mean energy of the middle 80% of its filled states, over all its element's atoms, and its marks are the means around their 10% and 90% points. Its count includes its share of the bonds, so a formally empty shell has one too.", "Energies are from the Fermi level, and states are counted down to −12 eV, or −17 for Hf 5d, Ge 4s and Ge 4p. A shell may have gaps between its marks, so its centre is a mean and needn't be a level. Weight in a distant band can pull a mark far out, and the centre too.", "Densities of states are of both spins, and are converged to about 5%, except beside narrow peaks and in dips. Those at the Fermi level are averaged over about 0.1 eV, so beside a steep edge they take in its tail.", "The rest of the states lies in shells that aren't named, such as most elements' outer s, or in no orbital, as between the atoms. Most metals' empty p shells aren't projected on, so their neighbours' counts and shares take in part of that weight.", "These states are calculated without spin–orbit coupling, which would split Hf 5d."], "structure": {"cell": {"a": 6.476, "c": 5.315}, "sites": [["Hf", "8j", 0.3406, 0.8406, 0.25], ["Ni", "2a", 0, 0, 0], ["Ge", "2b", 0, 0, 0.5]], "relaxed_in": "r²SCAN", "starting_structure": "a calculated one from the Alexandria database"}, "values": {"filled_shells": {"Hf 5d": {"electrons_per_atom": 3.1, "centre_eV": -1.73, "lower_mark_eV": -4.6, "upper_mark_eV": -0.3}, "Ni 3d": {"electrons_per_atom": 8.8, "centre_eV": -2.28, "lower_mark_eV": -3.2, "upper_mark_eV": -1.0}, "Ge 4s": {"electrons_per_atom": 1.3, "centre_eV": -9.36, "lower_mark_eV": -10.1, "upper_mark_eV": -5.0}, "Ge 4p": {"electrons_per_atom": 3.1, "centre_eV": -3.37, "lower_mark_eV": -5.6, "upper_mark_eV": -1.1}}, "states_at_the_fermi_level_per_eV_per_atom": 1.21, "mean_states_per_eV_per_atom_in_ranges_from_the_fermi_level": {"−1.5 to 0 eV": 1.07, "−0.3 to 0 eV": 0.86, "0 to 0.3 eV": 1.17, "0 to 1.5 eV": 0.69}, "shares_at_the_fermi_level_percent": {"Hf 5d": 76, "Ni 3d": 10, "Ge 4p": 4, "the rest": 10}, "states_at_the_fermi_level_per_eV_per_atom_of_its_element": {"Hf 5d": 1.38, "Ni 3d": 0.71, "Ge 4s": 0.01, "Ge 4p": 0.28}}, "ground_state": {"method": "r²SCAN", "program": "our DFT code", "energy_above_hull_meV_per_atom": 54, "magnetic_order": "none"}, "notes_on_the_results": {"notes": ["Within 1.5 eV of the Fermi level the density of states, per eV and atom and averaged over about 0.1 eV, is highest (1.46) at −0.75 eV. It stays above half of that from −1.78 to +0.53 eV, which reaches beyond those 1.5 eV. Within 1.5 eV of the Fermi level it is lowest (0.37) at +0.90 eV."]}, "run_times": {"this_property": ["Our DFT code, r²SCAN single point with density of states (6 atoms, 9×9×9 k-mesh, 16×16×16 k-mesh for the density of states): 33 s on 16 vCPUs (AMD EPYC)."]}}